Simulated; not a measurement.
{"formula": "Ru5PdAl6", "space_group": "Immm", "property": "Mössbauer parameters", "of": {"nucleus": "99Ru"}, "method": {"name": "r²SCAN", "program": "dft", "known_error": "In our tests its isomer shifts missed 11 measured ones by 0.06 mm/s on average, of a range of 1.9."}, "notes": ["The parameters are for atoms at rest. Velocities are for the γ ray of 89.4 keV. The coupling is eQVzz, for the excited level's tabulated quadrupole moment Q of +231 mb (Stone, IAEA, INDC(NDS)-0833, 2021). A site's number counts its element's sites in the structure's order.", "The isomer shift is against Ru metal, from the density at the nucleus by a straight line that is fitted to the measured shifts of 11 sites. Four of those are complex ions, which we calculated in salts of our own choice. We haven't compared this nucleus's calculated couplings with measured ones.", "Where the asymmetry is near 1, the signs and Vzz's axis say little."], "structure": {"cell": {"a": 4.225, "b": 5.99, "c": 12.655}, "sites": [["Ru", "2a", 0, 0, 0], ["Ru", "4i", 0, 0, 0.3392], ["Ru", "4j", 0.5, 0, 0.1682], ["Pd", "2d", 0.5, 0, 0.5], ["Al", "4h", 0, 0.2629, 0.5], ["Al", "8l", 0, 0.2434, 0.1706]], "relaxed_in": "r²SCAN", "starting_structure": "a calculated one from the Alexandria database"}, "values": {"sites": {"Ru1": {"isomer_shift_mm_per_s": -0.43, "quadrupole_coupling_mm_per_s": 0.66, "Vzz_1e21_V_per_m2": 8.52, "asymmetry": 0.03, "Vzz_axis": "along b"}, "Ru2": {"isomer_shift_mm_per_s": -0.45, "quadrupole_coupling_mm_per_s": -0.33, "Vzz_1e21_V_per_m2": -4.22, "asymmetry": 0.08, "Vzz_axis": "along b"}, "Ru3": {"isomer_shift_mm_per_s": -0.41, "quadrupole_coupling_mm_per_s": 0.07, "Vzz_1e21_V_per_m2": 0.96, "asymmetry": 0.96, "Vzz_axis": "along a"}}, "mean_isomer_shift_mm_per_s": -0.43}, "ground_state": {"method": "r²SCAN", "program": "dft", "energy_above_hull_meV_per_atom": 2, "magnetic_order": "none"}, "notes_on_the_results": {"notes": ["At Ru3, a coarser mesh of k-points changes the quadrupole coupling by 0.01 mm/s.", "By Löwdin's projections, Ru1's d orbitals hold 7.66 electrons, and dxy + dx²−y² − (dxz + dyz)/2 − dz² is +0.01, with z along the axis of Vzz; Ru2's d orbitals hold 7.66 electrons, and dxy + dx²−y² − (dxz + dyz)/2 − dz² is −0.01, with z along the axis of Vzz; Ru3's d orbitals hold 7.65 electrons, and dxy + dx²−y² − (dxz + dyz)/2 − dz² is +0.01, with z along the axis of Vzz. These counts move charge from anions to cations, so they compare only between sites with like neighbours, and to about 0.03 electron. A positive imbalance makes Vzz more positive, but uneven p orbitals, which aren't counted, often outweigh it."]}, "run_times": {"this_property": ["r²SCAN single point with electric field gradients (12 atoms, 1,125 k-points): 11 s on 16 vCPUs (AMD EPYC).", "r²SCAN single point with electric field gradients (12 atoms, 540 k-points): 21 s on 4 vCPUs (AMD EPYC).", "r²SCAN single point (12 atoms, 540 k-points): 28 s on 4 vCPUs (AMD EPYC).", "Together these used 6.2 vCPU-minutes."]}}